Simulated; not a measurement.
{"formula": "Ti3Co2Si3", "space_group": "Cmcm", "property": "magnetic moments under pressure", "method": {"name": "r²SCAN, from cells of slightly less and more volume with the shape and atoms relaxed, at 0 K", "program": "dft", "known_error": "In our tests of r²SCAN on three strongly magnetic metals, the net moment's fall with pressure was within 12% of the measured one in two of them, but three times too small in YFe₂, and in 29 crystals whose d ln m/d ln V was 1 or more, another meta-GGA found no magnetic order in half, and typically differed by a factor of two in the rest."}, "notes": ["The remaining notes are on the crystal's structure and ground state.", "r²SCAN puts the magnetic metals Cr, Fe and Co too low in energy beside many of their compounds, so one that has been made can seem unstable, most of all where that element is among its competing phases."], "caution": "The crystal's structure or ground state is in some doubt; see the notes after the results.", "values": {"log_moment_slope_with_log_volume": 9.21, "hydrostatic_bulk_modulus_GPa": 171}, "structure": {"cell": {"a": 3.678, "b": 9.596, "c": 12.197}, "sites": [["Ti", "4c", 0, 0.1404, 0.25], ["Ti", "8f", 0, 0.4268, 0.1149], ["Co", "8f", 0, 0.2761, 0.5837], ["Si", "4c", 0, 0.8438, 0.25], ["Si", "8f", 0, 0.1082, 0.0447]], "relaxed_in": "r²SCAN", "starting_structure": "a guess, made by putting other elements into another crystal's structure, and relaxing or resizing it with learned potentials"}, "ground_state": {"method": "r²SCAN", "program": "dft", "energy_above_hull_meV_per_atom": 37, "magnetic_order": "antiferromagnetic"}, "notes_on_the_results": {"notes": ["With 2% less and more volume (steps of 0.02 in ln V), and the shape and atoms relaxed, in the same magnetic order, the pressure changes by +3.59 and −3.26 GPa, which is a bulk modulus of 171 GPa. Each 1% of volume changes a by 0.37%, b by 0.30% and c by 0.33%.", "The integral of the spin density's size, which is 0.19 μB per atom, changes by −18.32% when squeezed and by +18.53% when stretched, so d ln m/d ln V is 9.21.", "The remaining notes are on the crystal's structure and ground state.", "DFT often gives a metal weak moments that the real one lacks, so this one's may not be real."]}, "run_times": {"this_property": ["r²SCAN relaxation in a fixed cell, 6 runs (32 atoms, 216 k-points, spin-polarised): from 57 s (2 steps) to 3.0 min (5 steps) on 16 vCPUs, summing to 11 min."]}}